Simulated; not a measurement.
{"formula": "NiRuPt2", "space_group": "Pmmm", "property": "band gap", "method": {"name": "HSE06, without phonons or spin–orbit coupling", "program": "dft", "known_error": "In our tests HSE06 closed several narrow gaps, of up to 0.3 eV, and an optical one of 0.75 eV. A zero can also be false where the real crystal has a lower symmetry."}, "notes": ["The remaining notes are on the crystal's structure and ground state.", "The magnetic orders were compared without spin–orbit coupling, which is strong on Ru, and can change which is lowest.", "r²SCAN can give a metal moments that are too large, or that the real one lacks, and can choose the wrong order."], "values": {"band_gap_eV": 0.0}, "structure": {"cell": {"a": 2.71, "b": 3.818, "c": 5.357}, "sites": [["Ni", "1a", 0, 0, 0], ["Ru", "1c", 0, 0, 0.5], ["Pt", "2t", 0.5, 0.5, 0.2476]], "relaxed_in": "r²SCAN", "starting_structure": "a calculated one from the Alexandria database"}, "ground_state": {"method": "r²SCAN", "program": "dft", "energy_above_hull_meV_per_atom": 83, "band_gap_eV": 0.0, "band_gap_with_spin_orbit_eV": 0.0, "magnetic_order": "antiferromagnetic"}, "run_times": {"this_property": ["HSE06 single point with band energies (16 atoms, 64 k-points, bands at 9 k-points, spin-polarised): 2.9 min on 16 vCPUs (AMD EPYC).", "HSE06 single point (16 atoms, 64 k-points, spin-polarised): 1.8 min on 16 vCPUs (AMD EPYC).", "Together these used 76 vCPU-minutes."]}}